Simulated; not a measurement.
{"material": "rutile TiO₂ with 1 Sn for Ti in 8 formula units, as a (101) film clamped to the lattice of SnO₂", "wanted": "its permittivity, soft modes and gap, as a capacitor's dielectric", "series": ["rutile TiO₂ with 1 M for Ti in 8 formula units, as a (101) film clamped to the lattice of SnO₂: M changes", "rutile TiO₂ with 1 Sn for Ti in 8 formula units, as a (hkl) film clamped to the lattice of SnO₂: the film's plane changes", "rutile TiO₂ with 1 Sn for Ti in 8 formula units, as a (101) film clamped to the lattice of an electrode: the electrode changes"], "method": "Plane-wave PAW DFT in VASP 6.6.1 (a patched build, r10), at 0 K and without spin, in a neutral periodic cell, Ti₇SnO₁₆. It has a cutoff of 600 eV, mostly the GW potentials, a correction for Pulay stress, and 16 k-points, moved a quarter of a step off Γ. The learned potential PET-MAD searched for distortions from 33 shaken starts, and PBEsol relaxed its lowest 3 minima and went on from the lowest. Each functional relaxed the atoms and the lattice itself, and went on downhill wherever a vibration at Γ was unstable, alone or with a strain, whose stiffness was taken from the learned potential. So only distortions with this cell's period were tried. The film is a bulk cell with no surfaces, which can stretch and shear out of its plane. Its strain is counted from the stress-free cell's lattice in the same functional, with the shear that its dopants' order gives it, and is positive in tension. The electrode gives only its lattice, which is relaxed in that functional without spin. The misfit is between the two crystals' lattices, each averaged to its ideal phase's symmetry. Force constants are by central differences: along all 69 directions in PBEsol, and along the soft and polar ones (10 in r²SCAN+rVV10 and 11 in the LDA) in the others, with PBEsol's between the rest. Optical permittivities and Born charges are by perturbation theory, which VASP doesn't have for meta-GGAs. So each permittivity that is labelled r²SCAN+rVV10 has that functional's structure and forces, but PBEsol's optical part and Born charges on that structure. For fields of 1 MV/cm, the atoms are relaxed at fixed strain under the field's forces on their zero-field Born charges, with the symmetry that the field leaves. Gaps are on a finer mesh through Γ. A hybrid's is for the r²SCAN+rVV10 structure, as PBEsol's gap there plus the hybrid's change from it on a coarse mesh. The dielectric-dependent hybrid is PBE0 with its share of exact exchange set to 1 over PBEsol's mean optical permittivity there.", "definitions": "Permittivities are relative and at fixed strain, for one domain with classical ions at 0 K, and have no part from moving walls, hopping defects or carriers. a, b and c are the conventional axes of the ideal rutile structure, as this cell deforms them. Where it shears them, values along a, b and c are along the three perpendicular directions that lie nearest to them. A mean is a third of the trace. A numerical range is for every force constant being 0.1 eV/Å² stiffer or softer, and a permittivity is given as over a value where a direction that carries a dipole is too flat to resolve. The permittivity between two fields is the change in electric displacement over the change in field, each applied to the relaxed cell. An axis's soft mode is the lowest transverse vibration that gives at least a tenth of the ions' permittivity along it, or else the one that gives most. Where several give about a tenth, a slight change in the forces can change which that is. Even with no strain, a film's plane can split equal vibrations, and so their share. A negative frequency is an imaginary one. A polar distortion is one that allows a polarisation which the ions on their ideal sites wouldn't, and may be only a dopant's off-centring. Shifts are from the nearest ideal sites, less the anions' mean shift. Their polarisation has no part from the electrons, and includes that of the atoms that move around a dopant or vacancy, which isn't ferroelectricity. Space groups hold within 0.012 Å, and coordinations are Hoppe's effective ones. A cell's framework is the bonds of the cations on Ti's sites, up to 1.3 times each one's mean length. The cell counts as its phase while it keeps most of the ideal framework's bonds, gains few others, and keeps roughly its shape, so it may be tilted, distorted, or rebuilt around a dopant.", "known_errors": ["Against measurements, where the first method is judged by marks that were set beforehand. In these checks alone, a cell with any polar distortion counts as having a 1/ε of 0, since none of the measured crystals is ferroelectric.", "1/ε of rutile, anatase, SnO₂ and GeO₂ at room temperature, in r²SCAN+rVV10, PBEsol and the LDA: 7 values are off by a mean 27%, 31% and 21%, or with signs −23%, −31% and −19% (mark 20%). That misses.", "1/ε of rutile, titanates and BaZrO₃ under 50 K, in r²SCAN+rVV10, PBEsol and the LDA: 6 values are off by a mean 32%, 49% and 31%, or with signs −27%, −49% and −2.7% (mark 20%). That misses.", "1/ε between undoped oxides or their axes, in r²SCAN+rVV10, PBEsol and the LDA: 20 changes are off by 23%, 24% and 26% of their mean size (mark 50%); the sign is right in 20, 20 and 20 of 20 (mark 80%). That passes. Scored again afterwards, with each polar cell's own permittivity: 20 changes are off by 24%, 26% and 26% of their mean size; the sign is right in 20, 19 and 20 of 20.", "1/ε with doping or alloying, in rutile, perovskites and MgO, where Al in rutile has only a sign, in r²SCAN+rVV10, PBEsol and the LDA: 7 changes are off by 132%, 122% and 136% of their mean size (mark 50%); the sign is right in 8, 5 and 7 of 10 (mark 80%). That misses. Scored again afterwards, with each polar cell's own permittivity: 7 changes are off by 62%, 72% and 63% of their mean size; the sign is right in 8, 6 and 7 of 10.", "Anatase's soft mode under strain, with no measurement on strained rutile, in r²SCAN+rVV10, PBEsol and the LDA: 3 changes are off by 113%, 121% and 62% of their mean size (mark 50%); the sign is right in 3, 3 and 3 of 3 (mark 100%). That misses.", "SrTiO₃'s permittivity between ±1 MV/cm at room temperature, from a fit that is probably extrapolated, and which of two directions in rutile a field lowers more, in r²SCAN+rVV10, PBEsol and the LDA: 1 value is off by 39%, 54% and 17%, or with signs 39%, 54% and 17% (mark 30%); the sign is right in 1, 1 and 1 of 1 (mark 100%). That misses.", "Undoped oxides' soft modes at room temperature, in r²SCAN+rVV10, PBEsol and the LDA: 11 values are off by a mean 17%, 27% and 15%, or with signs −14%, −27% and −9% (mark 15%). That misses.", "Lattice constants from rutile to RuO₂, IrO₂ and SnO₂, in r²SCAN+rVV10, PBEsol and the LDA: 6 changes are off by 10%, 17% and 16% of their mean size (mark 20%); the sign is right in 6, 6 and 6 of 6 (mark 100%). That passes.", "Undoped oxides' lattice constants at room temperature, in r²SCAN+rVV10, PBEsol and the LDA: 12 values are off by a mean 0.2%, 0.3% and 1.2%, or with signs −0.2%, −0.3% and −1.2% (mark 0.5%). That passes.", "Undoped oxides' optical permittivity, which for the first method is PBEsol's on its structure, in r²SCAN+rVV10, PBEsol and the LDA: 7 values are off by a mean 15%, 16% and 15%, or with signs 15%, 16% and 15% (mark 10%). That misses.", "Undoped oxides' gaps, mostly optical ones, in HSE06, the dielectric-dependent hybrid, r²SCAN+rVV10, PBEsol and the LDA: 18 values are off by a mean 8%, 6%, 29%, 42% and 40%, or with signs −2.6%, 3.0%, −29%, −42% and −40% (mark 10%); 11 changes are off by 38%, 20%, 38%, 48% and 43% of their mean size (mark 50%); the sign is right in 10, 11, 10, 9 and 10 of 11 (mark 80%). That passes.", "Undoped rutile TiO₂ is much too soft here. Its permittivity in r²SCAN+rVV10 is about 270 along a and 440 along c, against a measured 90 and 167 at room temperature, and 115 and 251 at 4 K (Samara and Peercy). So it probably turns polar too readily with strain or dopants. In PBEsol even the stress-free crystal distorts, by its vibration at (½, ½, ¼), which the real one doesn't.", "A ferroelectric cell's permittivity is that of one frozen domain. So a dopant or strain that makes it more polar can lower it here, and yet raise it at room temperature, by bringing the Curie point nearer. No such permittivity has a check against measurements.", "A finer k-mesh moved a soft mode's force constant by up to 0.1 eV/Å² in rutile, anatase and SrTiO₃, which is about 3% of a permittivity of 100, and 30% of one of 1,000. Equivalent axes can differ by as much. Four cases were repeated whole on finer meshes, which moved their gaps by under 1%.", "In the first 63 repeats in Quantum ESPRESSO, with other potentials, PBEsol's 1/ε differed by a median 3%. Soft crystals differed more: KTaO₃'s permittivity was about 330 here and 2,500 there, and BaO's 109 and 75.", "A doped cell is one arrangement, and not an average over them. So the arrangement, and the cell's shape, can decide the sign of a change, and of a trend with the share.", "The learned potential slightly favours polar forms. Of the first 135 cells that were searched again from another seed, two ended lower, by 1 and 4 meV per formula unit. "], "doubts": ["Some of these results are doubtful; see the notes after them."], "static_permittivity_normal_to_the_film": {"r²SCAN+rVV10": 116, "PBEsol": 104, "LDA": 107}, "static_permittivity_along_a_b_c": {"r²SCAN+rVV10": [90.2, 85.7, 133], "PBEsol": [59.8, 56.2, 120], "LDA": [90.8, 89.7, 130]}, "mean_static_permittivity": {"r²SCAN+rVV10": 103, "PBEsol": 78.6, "LDA": 104}, "principal_static_permittivities": {"r²SCAN+rVV10": [77.0, 96.7, 136], "PBEsol": [55.3, 60.7, 120], "LDA": [71.9, 96.8, 142]}, "optical_permittivity_along_a_b_c": {"PBEsol on the r²SCAN+rVV10 structure": [6.16, 6.12, 7.78], "PBEsol": [5.97, 5.93, 7.64], "LDA": [6.22, 6.18, 7.85]}, "normal to the film": {"static_permittivity's_numerical_range": {"r²SCAN+rVV10": [111, 122], "PBEsol": [99.7, 109], "LDA": [103, 111]}, "permittivity_between_fields_of_±1_MV_per_cm": {"r²SCAN+rVV10": 114, "PBEsol": 104, "LDA": 106}, "polarisation_gained_in_each_field_uC_per_cm2": {"r²SCAN+rVV10": [10.05, 9.99], "PBEsol": [9.04, 9.11], "LDA": [9.31, 9.32]}, "energy_stored_in_each_field_J_per_cm3": {"r²SCAN+rVV10": [4.97, 4.9], "PBEsol": [4.49, 4.54], "LDA": [4.6, 4.62]}}, "soft_mode_along_a_b_c_per_cm": {"r²SCAN+rVV10": [62, 62, 99], "PBEsol": [79, 79, 102], "LDA": [58, 58, 58]}, "its_share_of_the_ions'_permittivity": {"r²SCAN+rVV10": [0.39, 0.32, 0.46], "PBEsol": [0.23, 0.12, 0.42], "LDA": [0.41, 0.37, 0.11]}, "the_cell's_lowest_and_highest_optical_vibration_per_cm": {"PBEsol": [79, 760]}, "gap_eV": {"r²SCAN+rVV10": 2.45, "PBEsol": 2.17, "LDA": 2.06, "HSE06": 3.7, "dielectric-dependent hybrid": 3.5}, "dielectric-dependent_hybrid's_share_of_exact_exchange": 0.15, "space_group": {"r²SCAN+rVV10": "P1, with a polar distortion", "PBEsol": "P1, with a polar distortion", "LDA": "P1, with a polar distortion"}, "a_b_c_A": {"r²SCAN+rVV10": [4.746, 4.747, 2.963], "PBEsol": [4.777, 4.769, 2.951], "LDA": [4.719, 4.724, 2.93]}, "angles_deg": {"r²SCAN+rVV10": [90.0, 93.0, 90.1], "PBEsol": [90.0, 93.1, 90.3], "LDA": [90.0, 93.4, 90.0]}, "volume_per_formula_unit_A3": {"r²SCAN+rVV10": 33.33, "PBEsol": 33.57, "LDA": 32.6}, "mean_polar_shift_of_Ti_along_a_b_c_A": {"r²SCAN+rVV10": [-0.028, 0.028, 0.009], "PBEsol": [-0.03, 0.033, 0.009], "LDA": [-0.022, 0.024, 0.008]}, "polarisation_of_the_ions'_shifts_by_formal_charges_uC_per_cm2": {"r²SCAN+rVV10": 6.5, "PBEsol": 7.4, "LDA": 5.5}, "as_a_film": {"normal_along_a_b_c": [0.54, 0.0, 0.84], "electrode's_a_c_A": {"r²SCAN+rVV10": [4.747, 3.201], "PBEsol": [4.769, 3.211], "LDA": [4.724, 3.192]}, "strain_of_a_c_that_sets_the_plane_percent": {"r²SCAN+rVV10": [2.98, 7.32], "PBEsol": [3.17, 7.99], "LDA": [3.21, 8.1]}, "mean_stress_in_the_plane_GPa": {"r²SCAN+rVV10": 9.8, "PBEsol": 8.8, "LDA": 10.8}, "energy_over_the_stress-free_cell_meV_per_formula_unit": {"r²SCAN+rVV10": 84.3, "PBEsol": 82.8, "LDA": 98.0}}, "what_explains_them_in_r²SCAN+rVV10": {"by_element": {"Ti": {"mean_bond_A": 1.951, "shortest_bond_A": 1.848, "coordination": 5.4, "largest_shift_A": 0.23, "mean_PBEsol_born_charge_along_a_b_c_e": [5.39, 5.31, 7.2]}, "Sn": {"mean_bond_A": 2.069, "shortest_bond_A": 2.032, "coordination": 6.0, "largest_shift_A": 0.01, "mean_PBEsol_born_charge_along_a_b_c_e": [4.52, 4.81, 5.19]}, "O": {"largest_shift_A": 0.11, "mean_PBEsol_born_charge_along_a_b_c_e": [-2.64, -2.63, -3.48]}}, "framework's_bonds": {"ideal": 48, "lost": 0, "new": 0}, "valence_edge": {"over_the_mean_potential_at_the_oxygen_cores_eV": 122.67, "elements'_shares": {"O": 0.97}}, "conduction_edge": {"over_the_mean_potential_at_the_oxygen_cores_eV": 125.13, "elements'_shares": {"Ti": 0.96}}}, "changes": {"from": "rutile TiO₂ with 1 Sn for Ti in 8 formula units, stress-free", "1000 over the mean static permittivity": {"r²SCAN+rVV10": 5.8, "PBEsol": 9.1, "LDA": 6.8, "methods_agree_on_the_sign": "yes"}, "the gap, in eV": {"r²SCAN+rVV10": 0.16, "PBEsol": 0.25, "LDA": 0.19, "HSE06": 0.17, "dielectric-dependent hybrid": 0.29, "methods_agree_on_the_sign": "yes"}}, "r²SCAN+rVV10_structure": {"cell_A": [[4.734, 4.741, -0.238], [4.745, -4.753, -0.238], [-4.724, 0.005, -5.688]], "fractional_positions": {"Ti": "0.3608 0.9035 0.7569; 0.8902 0.3458 0.7431; 0.2696 0.2657 0.5010; 0.6241 0.1039 0.2502; 0.9778 0.9910 0.9971; 0.7349 0.7288 0.4981; 0.5141 0.5031 0.9966", "Sn": "0.1258 0.6287 0.2502", "O": "0.3761 0.1841 0.7531; 0.3729 0.5605 0.7415; 0.0608 0.7627 0.5185; 0.4561 0.7580 0.5112; 0.1246 0.3155 0.2484; 0.1253 0.9400 0.2518; 0.1893 0.4916 0.9819; 0.8775 0.0722 0.7521; 0.8767 0.6917 0.7588; 0.5569 0.2481 0.4999; 0.9359 0.2451 0.4919; 0.6256 0.4400 0.2548; 0.3141 0.0038 0.0075; 0.6926 0.0026 0.9994; 0.6242 0.8173 0.2459; 0.7940 0.4965 0.9902"}}, "notes_on_the_results": {"doubts": ["The dopants have one of several orientations to the film, the same at every strain. In the stress-free cell, PBEsol's permittivity is 357 normal to this plane, and 209 to 357 over the planes that are equivalent without dopants or distortions.", "In r²SCAN+rVV10, PBEsol and the LDA the cell is polar, so its permittivity may be a frozen ferroelectric's, and far from that at room temperature."]}, "run_times": ["a search with the learned potential PET-MAD, 3 runs (12 to 24 atoms): 35 to 132 s each on 16 vCPUs (AMD EPYC).", "PBEsol relaxation in VASP, 7 runs (12 to 24 atoms): 206 to 429 s each on 16 vCPUs (AMD EPYC, Intel Xeon).", "PBEsol forces on displaced atoms in VASP, 16 runs (24 atoms): 614 to 1,880 s each on 16 vCPUs (AMD EPYC, Intel Xeon).", "r²SCAN+rVV10 relaxation in VASP, 3 runs (12 to 24 atoms): 706 to 1,276 s each on 16 vCPUs (AMD EPYC, Intel Xeon).", "PBEsol permittivity and Born charges by perturbation theory in VASP, 3 runs (24 atoms): 1,371 to 1,631 s each on 16 vCPUs (AMD EPYC, Intel Xeon).", "r²SCAN+rVV10 forces on displaced atoms in VASP, 11 runs (24 atoms): 677 to 1,068 s each on 16 vCPUs (AMD EPYC, Intel Xeon).", "r²SCAN+rVV10 relaxation under constant forces in VASP, 3 runs (24 atoms): 694 to 1,889 s each on 16 vCPUs (AMD EPYC, Intel Xeon).", "r²SCAN+rVV10 levels on a fine mesh in VASP (24 atoms): 480 s on 16 vCPUs (AMD EPYC).", "PBEsol relaxation under constant forces in VASP, 2 runs (24 atoms): 272 to 324 s each on 16 vCPUs (AMD EPYC, Intel Xeon).", "PBEsol levels on a fine mesh in VASP, 3 runs (24 atoms): 222 to 280 s each on 16 vCPUs (AMD EPYC).", "LDA relaxation in VASP, 3 runs (12 to 24 atoms): 422 to 656 s each on 16 vCPUs (AMD EPYC).", "LDA forces on displaced atoms in VASP, 5 runs (24 atoms): 292 to 1,683 s each on 16 vCPUs (AMD EPYC, Intel Xeon).", "LDA permittivity and Born charges by perturbation theory in VASP (24 atoms): 1,331 s on 16 vCPUs (AMD EPYC).", "LDA relaxation under constant forces in VASP, 2 runs (24 atoms): 337 to 401 s each on 16 vCPUs (AMD EPYC).", "LDA levels on a fine mesh in VASP (24 atoms): 329 s on 16 vCPUs (AMD EPYC).", "HSE06 single point in VASP, 2 runs (24 atoms): 681 to 847 s each on 32 vCPUs (AMD EPYC, Intel Xeon).", "dielectric-dependent hybrid single point in VASP (24 atoms): 486 s on 32 vCPUs (AMD EPYC)."]}